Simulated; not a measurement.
{"formula": "Zn2AlO2N", "space_group": "Cmc2_1", "property": "point defect", "of": {"defect": "N vacancy"}, "method": {"name": "DD-RSH-CAM supercell at one k-point, with the atoms held where r²SCAN left them after a search in PBEsol, and corrected for its size", "program": "VASP 6.6.1, with our DFT code for the band gap and the permittivities, and pydefect 0.10.1 for the correction", "known_error": "Seven anion vacancies' levels were 0.2 eV from measured ones on average."}, "notes": ["Charges from +3 to +1 were calculated, in a supercell of 72 atoms whose images lie 9.5 Å apart. There, at one mean-value k-point, away from Γ, VASP relaxed seven defect structures with PBEsol, and then, with r²SCAN, the best at each charge that the defect held. A relaxation stops, often at its first step in the second functional, once it is predicted to gain under 4 meV more in the first or 8 meV in the second, and that gain is counted. One that runs out of steps may have up to 50 meV left. The size correction (after Kumagai and Oba) uses a static permittivity of 8.0 to 10.1 by axis.", "In our tests on nine oxides of Zn, Cd or main-group metals, DD-RSH-CAM's gap was always wider than the measured one, by 0.7 eV on average. So this gap may be too wide, and levels may lie nearer one edge or both than is given.", "The remaining notes are on the crystal's structure and ground state.", "The gap of an oxide of Zn, Cd, In or tetravalent Sn in r²SCAN is often half the real one."], "caution": "Some of these results are doubtful; see the notes after them.", "structure": {"cell": {"a": 9.463, "b": 5.531, "c": 5.169}, "sites": [["Zn", "8b", 0.1594, 0.1751, 0], ["Al", "4a", 0, 0.3406, 0.4963], ["O", "8b", 0.1551, 0.1761, 0.6045], ["N", "4a", 0, 0.3548, 0.1405]], "relaxed_in": "r²SCAN", "starting_structure": "a calculated one from the Alexandria database"}, "values": {"host_band_gap_eV": 4.41, "stable_charges": null, "transition_levels": [{"charges": "+3/+1", "above_valence_band_eV": 1.8, "below_conduction_band_eV": 2.61}, {"charges": "+1/0", "above_valence_band_eV": null, "below_conduction_band_eV": null}]}, "ground_state": {"method": "r²SCAN", "program": "our DFT code", "energy_above_hull_meV_per_atom": 10, "magnetic_order": "none"}, "notes_on_the_results": {"notes": ["VASP then ran DD-RSH-CAM on three of the defect's structures and on the perfect cell, with the atoms held. Those are the states that were stable in r²SCAN or might become so, and the hybrid hasn't tested any other charge. The valence-band top is the perfect cell's highest level, moved by r²SCAN's step from its k-point to the true top, and the gap of 4.4 eV is DD-RSH-CAM's by our DFT code. DD-RSH-CAM's share of exact exchange falls from 100% at short range to 24% at long range, which is the inverse of the crystal's electronic permittivity, and is half way between at 0.3 Å.", "The study in r²SCAN has these doubts. With the Fermi level at the valence-band top, O on N's site and a distant vacancy of O together cost 2.0 eV less, so there this vacancy may turn into such a pair. No charge more negative than +1 was calculated. The defect may rearrange again to take more carriers, so which of those are stable isn't known. The hybrid ran only on its structures, so a level beside a charge of 0 isn't settled here either.", "As the Fermi level rises through the gap, the defect's charge seems to go from +3 to +1, then 0. (+3/+1) lies 1.80 eV above the valence-band top and 2.61 eV below the conduction-band bottom. It takes more than one electron at once, but there the charge +2 lies 0.08 eV higher, so near that a negative U isn't shown. (+1/0) is shallow: no supercell had that charge, and a hydrogen-like model with a calculated band mass of 0.28 free-electron masses binds it by roughly 0.049 eV. No negative state was found to be stable in the gap.", "Counting from the valence-band top, the study from r²SCAN's energies, in HSE06's gap of 3.3 eV, has (+3/+1) at 0.99 eV; (+1/0) shallow, about 0.049 eV from the conduction-band bottom by a hydrogen-like model. That puts (+3/+1) 2.33 eV below HSE06's conduction-band bottom. Not all of that study's levels are settled.", "At a charge of +3, its 2 nearest Al (at first 1.84 Å away) move by 0.4 to 0.9 Å outwards, and its 2 nearest Zn (at first 1.95 Å away) move about 0.5 Å outwards. At a charge of +1, its 2 nearest Al (at first 1.84 Å away) move about 0.1 Å outwards, and its 2 nearest Zn (at first 1.95 Å away) move about 0.15 Å inwards.", "No run was made at a charge of 0, so a deeper state there isn't ruled out. No run was made at a negative charge, since the search stops where PBEsol shows no level of the defect's own for more electrons, so such a state isn't ruled out. No search was made for a distortion that traps its electron on the host's atoms, and one so light is taken to stay free."]}, "run_times": {"this_property": ["Our DFT code, r²SCAN DFPT permittivity and Born charges with their ground state (12 atoms, 120 k-points, further k-points of its own for the field's response): 18 s on 16 vCPUs (AMD EPYC).", "Our DFT code, RPA@r²SCAN dielectric matrix at one q-point with its ground state (12 atoms, 4 k-points, 1,214 empty bands, 150 eV screening cutoff): 14 s on 16 vCPUs (AMD EPYC).", "Our DFT code, DD-RSH-CAM single point (12 atoms, 105 k-points): 27 s on 16 vCPUs (AMD EPYC).", "Our DFT code, DD-RSH-CAM's screened stand-in single point with band energies (12 atoms, 105 k-points, bands at 4 k-points): 1.7 min on 16 vCPUs (AMD EPYC).", "Our DFT code, r²SCAN single point (12 atoms, 72 k-points): 8 s on 4 vCPUs (AMD EPYC).", "Our DFT code, HSE06 single point with band energies (12 atoms, 105 k-points, bands at 4 k-points): 80 s on 16 vCPUs (AMD EPYC).", "Our DFT code, r²SCAN single point with band energies (12 atoms, 126 k-points, bands at 4 k-points): 25 s on 4 vCPUs (Intel Xeon Platinum 8259CL).", "Our DFT code, r²SCAN DFPT Γ-point phonons, permittivity and Born charges with their ground state (12 atoms, 120 k-points, further k-points of its own for the field's response): 38 s on 16 vCPUs (AMD EPYC).", "pydefect, finite-size charge corrections, 13 runs: 2 to 3 s each on 4 vCPUs, summing to 30 s.", "Its runs, timed or not, include those on the perfect crystal, and the semilocal search for the defect's structures."]}}